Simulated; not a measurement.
{"formula": "Ag3Bi3NpS8", "space_group": "R-3m", "property": "Mössbauer parameters", "of": {"nucleus": "237Np"}, "method": {"name": "r²SCAN", "program": "dft", "known_error": "In our tests its isomer shifts missed 6 measured ones by 6 mm/s on average, of a range of 92."}, "notes": ["The parameters are for atoms at rest. They are calculated with harder PAW data than usual. Velocities are for the γ ray of 59.54 keV. The coupling is eQVzz, for the ground level's tabulated quadrupole moment Q of +3886 mb (Stone, IAEA, INDC(NDS)-0833, 2021).", "The isomer shift is against NpAl₂, from the density at the nucleus by a straight line that is fitted to the measured shifts of 6 sites. So few sites, of which only one is in a metal, make the known error itself unsure. The one of Np(VI) was missed by 16 mm/s when it was left out of the fit. We haven't compared this nucleus's calculated couplings with measured ones.", "Spin–orbit coupling is left out, which can move the gradients at and beside Bi and Np. In our tests it moved some heavy elements' by next to nothing, and Bi's in Bi₂Se₃ by over half.", "The gradients are those of the magnetic state, whose order, uneven filling of the orbitals or slight distortion can give a site a gradient or an asymmetry that the structure's symmetry forbids.", "The remaining notes are on the crystal's structure and ground state.", "A partly filled 5f shell has several states in r²SCAN, and a calculation can end in one that is up to 0.1 eV per atom above the lowest, with another gap and another ranking of the magnetic orders.", "The ground state's moments on neptunium are the spins alone, without the orbital moments that spin–orbit coupling brings. The real moments on neptunium, and their order, may be quite different, or they may vanish.", "r²SCAN puts the filled 5f levels of neptunium too high and the empty ones too low, so the real gap may be much wider than r²SCAN's. The ground state leaves out spin–orbit coupling, which may narrow or close its gap.", "r²SCAN can choose the wrong magnetic order, or give one to a crystal that really has none."], "caution": "The crystal's structure or ground state is in some doubt; see the notes after the results.", "values": {"sites": {"Np": {"isomer_shift_mm_per_s": -4, "quadrupole_coupling_mm_per_s": null}}}, "structure": {"cell": {"a": 8.108, "c": 18.572}, "sites": [["Ag", "9d", 0.5, 0, 0.5], ["Bi", "9e", 0.5, 0, 0], ["Np", "3a", 0, 0, 0], ["S", "6c", 0, 0, 0.2468], ["S", "18h", 0.1604, 0.8396, 0.0819]], "relaxed_in": "r²SCAN", "starting_structure": "a calculated one from the Alexandria database"}, "ground_state": {"method": "r²SCAN", "program": "dft", "energy_above_hull_meV_per_atom": 8, "magnetic_order": "ferromagnetic", "kind_of_order_is_decided_in_this_method": false}, "notes_on_the_results": {"notes": ["At Np the calculation gives a quadrupole coupling eQVzz of +29.31 mm/s, from Vzz = +15.0 along c and η = 0, with Vzz in 10²¹ V/m².", "No quadrupole coupling is given as a value, since the f shell may be partly filled, and this calculation can't be relied on for which of its orbitals are filled.", "No hyperfine field is given, since at Np it usually comes mostly from the 5f electrons' orbital moment, which needs spin–orbit coupling.", "The remaining notes are on the crystal's structure and ground state.", "The magnetic order is undecided, since the states that were compared may fill their orbitals differently."]}, "run_times": {"this_property": ["r²SCAN single point with electric field gradients (15 atoms, 5×5×5 k-mesh, spin-polarised, 800 eV cutoff): 1.9 min on 16 vCPUs (Intel Xeon)."]}}